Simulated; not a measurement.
{"formula": "Sr2MgGa7", "space_group": "P-4m2", "property": "surface energy and work function", "of": {"face": "(0 0 1)", "terminations": ["Sr, with Ga at 1.20 Å beneath it as cut", "Ga, with MgGa at 1.56 Å beneath it as cut"]}, "method": {"name": "r²SCAN on a slab", "program": "dft", "known_error": "In our r²SCAN tests, work functions were 0.2 eV too low on average and up to 0.7 (37 faces of 16 crystals), and five elements' mean surface energies within 21% of measurement; compounds' are untested."}, "notes": ["The surface stress is rough: in our test on one face of a metal, it went from 0.8 to 1.9 N/m with the mesh and the thickness.", "The cut breaks 30.9 Sr–Ga (3.38 to 3.62 Å), 10.3 Sr–Mg (3.62 Å) and 5.1 Ga–Ga (2.52 Å) bonds per nm², for the two new faces together.", "The slab's two sides differ, so its energy and stress are their means, and any pair of numbers is in the order of the terminations.", "The slab is bare and stoichiometric. A learned potential (PET-OMat) chose its cut and starting positions, from which r²SCAN relaxed it, with its middle held. A reconstruction may have been missed, and no other thickness was tried."], "values": {"mean_surface_energy_J_per_m2": 1.07, "work_function_eV": [2.36, 4.35], "mean_tensile_surface_stress_averaged_over_directions_N_per_m": 0.1, "outer_atoms_move_out_from_slab_middle_A": [{"Sr": -0.19}, {"Ga": -0.08}]}, "structure": {"cell": {"a": 4.408, "c": 11.026}, "sites": [["Sr", "2g", 0, 0.5, 0.2605], ["Mg", "1a", 0, 0, 0], ["Ga", "1b", 0.5, 0.5, 0], ["Ga", "1c", 0.5, 0.5, 0.5], ["Ga", "1d", 0, 0, 0.5], ["Ga", "2g", 0, 0.5, 0.6302], ["Ga", "2g", 0, 0.5, 0.8587]], "relaxed_in": "r²SCAN", "starting_structure": "a calculated one from the Alexandria database", "slab": {"atoms": 10, "thickness_A": 11.0, "surface_cell": {"a": 4.41, "b": 4.41, "gamma": 90.0}}}, "ground_state": {"method": "r²SCAN", "program": "dft", "energy_above_hull_meV_per_atom": 0, "magnetic_order": "none"}, "notes_on_the_results": {"notes": ["Another cut of this face gives 1.04 J/m², as the mean of its two sides."]}, "run_times": {"this_property": ["The learned potential PET-OMat, first guess at the structure, which DFT may not use (10 atoms): 8 s on 4 vCPUs (AMD EPYC).", "The learned potential PET-OMat, screening and relaxations of candidate slabs, 3 runs (at most 112 atoms): from 27 s (1 face) to 4.8 min (13 faces) on 16 vCPUs (AMD EPYC), summing to 5.8 min.", "r²SCAN relaxation in a fixed cell, 4 runs (cell with vacuum): from 19 s (10 atoms, 81 k-points, 6 steps) to 67 s (40 atoms, 18 k-points, 5 steps) on 16 vCPUs (AMD EPYC), summing to 2.9 min.", "r²SCAN single point, 7 runs: from 15 s (10 atoms, 1,014 k-points) to 73 s (40 atoms, 45 k-points, cell with vacuum) on 16 vCPUs, summing to 4.0 min.", "r²SCAN single point (10 atoms, 169 k-points, cell with vacuum): 80 s on 4 vCPUs (Intel Xeon).", "Together these used 3.5 vCPU-hours.", "These runs were for 4 cuts of its faces together."]}}